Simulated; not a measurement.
{"formula": "Mg5In4", "space_group": "I4/mmm", "property": "relaxed structure and formation energy", "method": {"name": "r²SCAN", "program": "dft", "known_error": "On alloys and other crystals with few anions or none in our tests, it missed measured formation enthalpies by 0.05 eV per atom and volumes by 1.5% on average. Its competing phases and elements may have used any of our builds. Put on one zero, their energies agreed within 0.13 meV per atom in nine of ten, but about one magnetic run in fifty ended in another state."}, "notes": ["A learned potential took the relaxation's first steps, and DFT finished it. No distortion of lower symmetry was looked for, except any that an order of spins or orbitals brings, so the crystal may be unstable against one.", "The hull is built from a list of measured and predicted phases of these elements, in the same method. Most of those were relaxed by a learned potential and then loosely by DFT, which in a few left the potential's cell as it was.", "The states at the Fermi level are averaged over about 0.1 eV.", "A label such as Mg1 counts that element's sites, in the structure's order.", "The formation energy is relative to hcp Mg and tetragonal In.", "Our list of phases has no other structure of this formula, so none was compared."], "values": {"formation_energy_eV_per_atom": -0.096, "energy_above_hull_meV_per_atom": 38, "cohesive_energy_eV_per_atom": 2.11, "band_gap_eV": 0.0, "states_at_fermi_level_per_eV_per_atom": 0.39, "unenhanced_sommerfeld_coefficient_mJ_per_K2_per_mol_of_atoms": 0.92, "density_g_per_cm3": 4.68, "volume_Å3_per_atom": 22.91, "magnetic_order": "none", "dimensions_of_bonding": 3, "is_polar": false, "nearest_neighbours_Å": {"Mg–In": 3.09}, "neighbours": {"Mg1": "4 In at 3.09 Å and 8 Mg at 3.19 Å [cuboctahedron]", "Mg2": "6 In (4 at 3.15 and 2 at 3.18 Å) and 6 Mg (2 at 3.18 and 4 at 3.19 Å) [cuboctahedron]", "In": "7 Mg (1 at 3.09, 4 at 3.15 and 2 at 3.18 Å) and 5 In (4 at 3.28 and 1 at 3.36 Å) [cuboctahedron]"}, "lowest_mixture_of_other_formulas": [{"formula": "MgIn", "space_group": "P4/mmm", "share_of_atoms": 0.667, "formation_energy_eV_per_atom": -0.136, "structure_is_from": "the Materials Project"}, {"formula": "Mg2In", "space_group": "P-62m", "share_of_atoms": 0.333, "formation_energy_eV_per_atom": -0.13, "structure_is_from": "the Materials Project"}], "energy_above_that_mixture_meV_per_atom": 38}, "structure": {"cell": {"a": 9.544, "c": 4.527}, "sites": [["Mg", "2a", 0, 0, 0], ["Mg", "8h", 0.333, 0.333, 0], ["In", "8i", 0.3238, 0, 0]], "relaxed_in": "r²SCAN", "before_relaxation": {"source": "a calculated one from the Alexandria database", "space_group": "I4/mmm", "cell": {"a": 9.804, "c": 4.435}, "sites": [["Mg", "2a", 0, 0, 0], ["Mg", "8h", 0.3342, 0.3342, 0], ["In", "8i", 0.3232, 0, 0]]}}, "notes_on_the_results": {"notes": ["The relaxed crystal is itself among the listed phases, one from Alexandria.", "No moments survive from a start with parallel spins."]}, "run_times": {"relaxation_and_ground_state": ["The learned potential PET-MAD, first guess at the structure, which DFT may not use (9 atoms): 11 s on 4 vCPUs (Intel Xeon).", "r²SCAN single point, 4 runs (9 atoms): from 5 s (160 k-points, light settings) to 15 s (648 k-points) on 4 vCPUs (AMD EPYC), summing to 38 s.", "r²SCAN relaxation (9 atoms, 180 k-points, 5 steps): 14 s on 4 vCPUs (AMD EPYC).", "r²SCAN relaxation (9 atoms, 648 k-points, 4 steps): 10 s on 16 vCPUs (AMD EPYC).", "r²SCAN single point with band energies (9 atoms, 192 k-points, bands at 129 k-points): 9 s on 16 vCPUs (AMD EPYC).", "Together these used 9.3 vCPU-minutes."]}}